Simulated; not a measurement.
{"formula": "Cs2PuBr2Cl4", "space_group": "I4/mmm", "property": "band gap", "method": {"name": "HSE06, without phonons or spin–orbit coupling", "program": "dft", "known_error": "We have no test on such magnets, and in our tests on four magnetic dioxides of actinides HSE06 missed the measured gap by 0.3 eV on average."}, "notes": ["Whether the gap is direct is judged in the zone of the magnetic cell, which is twice as large as the crystal's primitive cell and folds its bands.", "Spin–orbit coupling, which is left out, splits a partly filled f shell, and may change this gap markedly.", "The remaining notes are on the crystal's structure and ground state.", "A partly filled 5f shell has several states in r²SCAN, and a calculation can end in one that is up to 0.1 eV per atom above the lowest, with another gap and another ranking of the magnetic orders.", "r²SCAN puts the filled 5f levels of plutonium too high and the empty ones too low, so the real gap may be much wider than r²SCAN's, as it was by 1.5 to 2 eV in our tests of three dioxides.", "r²SCAN+rVV10 can choose the wrong magnetic order, or give one to a crystal that really has none."], "caution": "The crystal's structure or ground state is in some doubt; see the notes after the results.", "structure": {"cell": {"a": 7.557, "c": 10.524}, "sites": [["Cs", "4d", 0, 0.5, 0.25], ["Pu", "2a", 0, 0, 0], ["Br", "4e", 0, 0, 0.2607], ["Cl", "8h", 0.242, 0.242, 0]], "relaxed_in": "r²SCAN+rVV10", "starting_structure": "a calculated one from the Alexandria database"}, "values": {"band_gap_eV": 2.82, "gap_type": "indirect", "least_direct_gap_eV": 2.85, "band_gap_with_spin_orbit_eV": null}, "ground_state": {"method": "r²SCAN+rVV10", "program": "dft", "energy_above_hull_meV_per_atom": 28, "band_gap_eV": 0.89, "band_gap_with_spin_orbit_eV": 0.64, "magnetic_order": "antiferromagnetic"}, "notes_on_the_results": {"notes": ["HSE06 with spin–orbit coupling isn't set up here for magnets. The change that the coupling makes in r²SCAN+rVV10 would leave a gap of 2.56 eV, but what it does to this partly filled shell there needn't hold in HSE06.", "The remaining notes are on the crystal's structure and ground state.", "The ground state's moments on plutonium are the spins alone, without the orbital moments that spin–orbit coupling brings. The real moments on plutonium, and their order, may be quite different, or they may vanish."]}, "run_times": {"this_property": ["HSE06 single point with band energies (18 atoms, 18 k-points, bands at 6 k-points, spin-polarised): 8.2 min on 16 vCPUs (Intel Xeon).", "HSE06 single point with band energies (18 atoms, 18 k-points, bands at 6 k-points, spin-polarised): 4.2 min on 32 vCPUs (Intel Xeon).", "PBEsol+U single point, 2 runs (18 atoms, 4 k-points, spin-polarised): 8 to 15 s each on 4 vCPUs.", "PBEsol+U search for the lowest filling of the orbitals (18 atoms, 4 k-points, spin-polarised, light settings): 27 s on 4 vCPUs (AMD EPYC).", "Together these used 4.5 vCPU-hours."]}}